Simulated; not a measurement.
{"material": "amorphous Si₉₀Zr₁₀ oxynitride with 20% N", "family": "silicate glasses and oxynitrides", "design": {"base": "Si", "second": "Zr", "second_percent": 10, "third": null, "third_percent": 0, "fourth": null, "fourth_percent": 0, "nitrogen": 20}, "nominal_atomic_percent": {"N": 12.9, "O": 51.61, "Si": 31.94, "Zr": 3.55}, "method": "One cell of this glass, which learned potentials quenched from the melt and DFT then relaxed. One cell's values scatter about the glass's. Springs kept the hot anions from pairing. So fast a quench leaves more disorder than a real glass has, and the composition may really crystallise or unmix. VASP then calculated the cells in r²SCAN+rVV10 at one k-point, without spin. A cell counts as relaxed if no force is over 0.15 eV/Å. A learned potential proposes how the ions follow a strain or a field, and directions in which it slides are pinned. That can leave one cell's modulus a fifth too high. The moduli are Voigt's averages, an upper bound. Neighbours are counted within 1.32 times the cation's usual distance to its three nearest anions, and their means are over the cations. The mean bond length averages each kind of bond's median. The formation energy is from the elements' crystals and molecules, whose runs had their own cutoff and k-meshes, with no correction. The electrons' responses are plain r²SCAN's. The spectrum is of independent electrons on a finer mesh, with the empty bands raised by HSE06's shift. Tauc's line is fitted where α is 30,000 to 200,000 per cm, and no gap is given where it ends well below the cells' lowest transitions. The index is at 633 nm, from ε∞ in a finite field, with that spectrum's dispersion.", "check_against_measurements": {"summary": "Against measurements on dense films and bulk glasses of oxides and oxynitrides, this method's mean error, and its root-mean-square error in a change, were: density 1% low and 5% (45 cases); Young's modulus 18% low and 21% (29 cases); index 1% high and 3% (34 cases); dielectric constant κ 3% low and 37% (76 cases); Tauc gap 13% low and 23% (31 cases, and 1 with no value). Over amorphous materials of all sorts, they were 1% high and 2% for 50 bond lengths, and 1% high and 13% for 53 coordination numbers. No formation energy or thermal conductivity was compared.", "properties": {"density": {"bar": "met", "least_change_taken_as_resolved": "12%"}, "Young's modulus": {"bar": "missed, with an error in a change of 21% (23% among films), against a bar of 11% and 64% for predicting no change", "least_change_taken_as_resolved": "26%"}, "refractive index": {"bar": "missed, with an error in a change of 4.1% among films, against a bar of 3.5% and 19% for predicting no change", "least_change_taken_as_resolved": "7%"}, "dielectric constant κ": {"bar": "missed, with an error in a change of 37% (45% among films), against a bar of 15% and 90% for predicting no change", "least_change_taken_as_resolved": "45%"}, "Tauc gap": {"bar": "missed, with an error in a change of 23%, against a bar of 9% and 39% for predicting no change", "least_change_taken_as_resolved": "26%"}, "mean bond length": {"bar": "missed, with an error in a change of 2.7% among films, against a bar of 2% and 22% for predicting no change", "least_change_taken_as_resolved": "4%"}, "mean coordination number": {"bar": "missed, with an error in a change of 13% (15% among films), against a bar of 10% and 69% for predicting no change", "least_change_taken_as_resolved": "17%"}}}, "atoms_in_the_cell": {"N": 14, "O": 53, "Si": 33, "Zr": 4}, "density_g_per_cm3": 2.65, "youngs_modulus_gpa": 96.642, "mean_coordination": 4.054, "mean_bond_length_angstrom": 1.702, "formation_energy_ev_per_atom": -2.558, "bulk_modulus_gpa": 64.366, "shear_modulus_gpa": 38.664, "failures": [], "structure_from_the_learned_potential": {"cubic_cell_side_angstrom": 11.356, "positions_angstrom": {"N": [[8.755, 7.64, 1.116], [4.074, 8.176, 0.428], [6.76, 2.047, 4.877], [11.209, 1.935, 6.907], [9.564, 2.926, 8.997], [8.768, 8.981, 3.144], [8.214, 3.019, 3.083], [3.499, 2.066, 8.558], [7.968, 4.545, 5.59], [1.115, 3.57, 8.73], [3.515, 4.711, 7.715], [2.003, 9.681, 6.029], [0.203, 3.816, 4.855], [8.488, 4.914, 0.798]], "O": [[3.922, 10.019, 7.919], [1.327, 5.394, 2.769], [10.638, 3.828, 2.234], [1.092, 5.57, 6.793], [5.602, 4.058, 4.088], [4.052, 3.063, 1.584], [10.253, 4.428, 7.238], [6.463, 6.688, 0.171], [8.591, 6.861, 10.006], [10.186, 6.228, 5.456], [9.018, 0.564, 7.625], [0.058, 11.164, 0.233], [4.752, 6.866, 9.587], [6.678, 5.262, 8.069], [6.713, 9.517, 1.093], [4.694, 10.793, 2.743], [8.469, 6.246, 3.566], [3.948, 1.883, 3.812], [1.138, 9.948, 3.813], [8.729, 8.587, 8.022], [2.319, 2.902, 6.165], [1.189, 0.981, 4.855], [6.215, 8.965, 7.169], [1.866, 6.199, 9.21], [4.228, 5.398, 0.378], [2.7, 3.526, 10.802], [10.824, 7.148, 2.812], [2.393, 0.965, 1.543], [4.92, 10.738, 5.556], [3.72, 8.834, 4.077], [9.107, 0.522, 10.222], [8.231, 9.848, 5.724], [1.556, 7.376, 4.434], [5.964, 0.191, 7.918], [7.265, 2.202, 8.762], [5.027, 0.17, 10.851], [7.778, 7.24, 5.982], [9.369, 1.361, 5.047], [1.244, 7.967, 10.933], [9.917, 9.363, 10.186], [7.818, 0.003, 3.482], [9.084, 10.503, 1.0], [2.478, 10.145, 0.405], [1.697, 2.895, 2.929], [5.297, 3.135, 10.59], [10.9, 7.347, 8.944], [10.839, 10.762, 5.993], [6.32, 9.217, 4.068], [1.868, 7.936, 1.982], [1.725, 1.148, 10.326], [4.817, 2.75, 6.278], [1.728, 8.775, 8.541], [3.601, 7.626, 6.965]], "Si": [[8.755, 1.47, 8.975], [1.63, 0.219, 0.305], [3.047, 2.166, 2.451], [8.068, 6.402, 0.167], [0.597, 4.015, 3.184], [3.546, 3.076, 7.201], [2.239, 2.531, 9.619], [7.806, 9.865, 4.155], [1.073, 7.583, 9.385], [0.912, 2.387, 5.63], [4.886, 9.96, 4.114], [7.185, 3.683, 4.359], [2.802, 8.994, 7.361], [11.152, 5.059, 5.99], [9.492, 8.037, 9.339], [10.049, 0.764, 6.403], [9.056, 3.995, 1.961], [2.415, 8.474, 0.56], [9.941, 10.741, 11.036], [10.943, 3.137, 8.109], [7.763, 8.678, 6.756], [5.29, 10.362, 7.123], [8.239, 9.23, 1.489], [1.044, 6.96, 2.953], [5.129, 2.557, 4.696], [8.573, 6.071, 5.191], [4.891, 6.783, 11.216], [0.917, 10.765, 5.23], [8.102, 1.483, 4.041], [2.18, 8.862, 4.535], [4.154, 3.801, 0.137], [9.259, 7.418, 2.718], [1.885, 5.028, 8.118]], "Zr": [[4.877, 10.134, 0.858], [5.326, 1.453, 9.402], [4.858, 6.27, 7.811], [8.0, 3.957, 7.716]]}}, "structure_relaxed_by_dft": {"cubic_cell_side_angstrom": 11.354, "positions_angstrom": {"N": [[8.749, 7.636, 1.112], [4.076, 8.174, 0.416], [6.764, 2.053, 4.88], [11.215, 1.935, 6.91], [9.571, 2.924, 9.008], [8.768, 8.98, 3.145], [8.215, 3.02, 3.081], [3.502, 2.064, 8.562], [7.97, 4.554, 5.574], [1.12, 3.572, 8.739], [3.51, 4.709, 7.71], [2.005, 9.687, 6.029], [0.209, 3.819, 4.851], [8.51, 4.907, 0.778]], "O": [[3.919, 10.031, 7.928], [1.322, 5.393, 2.761], [10.647, 3.805, 2.228], [1.083, 5.571, 6.801], [5.591, 4.056, 4.078], [4.07, 3.032, 1.584], [10.244, 4.418, 7.227], [6.467, 6.69, 0.158], [8.589, 6.861, 9.996], [10.189, 6.236, 5.452], [9.023, 0.569, 7.634], [0.055, 11.161, 0.236], [4.74, 6.834, 9.58], [6.668, 5.248, 8.041], [6.703, 9.517, 1.093], [4.674, 10.794, 2.75], [8.473, 6.238, 3.549], [3.947, 1.868, 3.831], [1.136, 9.939, 3.812], [8.718, 8.59, 8.021], [2.326, 2.887, 6.161], [1.176, 0.981, 4.839], [6.209, 8.964, 7.166], [1.872, 6.209, 9.209], [4.237, 5.393, 0.404], [2.71, 3.526, 10.808], [10.825, 7.151, 2.813], [2.388, 0.952, 1.557], [4.918, 10.744, 5.561], [3.727, 8.819, 4.093], [9.096, 0.531, 10.24], [8.221, 9.868, 5.724], [1.553, 7.37, 4.442], [5.984, 0.188, 7.92], [7.264, 2.213, 8.751], [5.009, 0.184, 10.848], [7.792, 7.259, 5.958], [9.37, 1.373, 5.052], [1.231, 7.96, 10.943], [9.903, 9.365, 10.187], [7.82, 0.014, 3.469], [9.076, 10.502, 1.009], [2.475, 10.136, 0.409], [1.714, 2.897, 2.929], [5.312, 3.143, 10.589], [10.895, 7.35, 8.936], [10.834, 10.76, 5.989], [6.321, 9.226, 4.06], [1.881, 7.936, 1.992], [1.738, 1.145, 10.337], [4.829, 2.757, 6.289], [1.715, 8.794, 8.556], [3.577, 7.635, 6.978]], "Si": [[8.755, 1.476, 8.982], [1.631, 0.212, 0.312], [3.057, 2.15, 2.462], [8.069, 6.398, 0.159], [0.605, 4.009, 3.18], [3.547, 3.073, 7.202], [2.243, 2.531, 9.624], [7.809, 9.875, 4.149], [1.068, 7.587, 9.389], [0.914, 2.385, 5.627], [4.883, 9.959, 4.121], [7.179, 3.693, 4.349], [2.791, 9.009, 7.374], [11.148, 5.059, 5.987], [9.486, 8.039, 9.334], [10.05, 0.77, 6.406], [9.063, 3.986, 1.952], [2.415, 8.463, 0.56], [9.932, 10.74, 11.043], [10.945, 3.137, 8.117], [7.761, 8.686, 6.748], [5.29, 10.364, 7.128], [8.231, 9.222, 1.49], [1.046, 6.96, 2.956], [5.133, 2.553, 4.705], [8.576, 6.076, 5.176], [4.891, 6.775, 11.212], [0.914, 10.763, 5.228], [8.104, 1.49, 4.042], [2.181, 8.855, 4.542], [4.162, 3.797, 0.148], [9.26, 7.419, 2.709], [1.886, 5.03, 8.122]], "Zr": [[4.872, 10.141, 0.862], [5.337, 1.462, 9.399], [4.849, 6.27, 7.789], [8.0, 3.944, 7.687]]}}, "run_times": ["melt and quench on the learned potential PET-MAD-S 1.6 (with VASP's single points, to correct its pressure), 6 runs (96 to 104 atoms): 5,662 to 7,794 s each on 4 vCPUs (AMD EPYC, Intel Xeon).", "r²SCAN+rVV10 relaxation in VASP, 6 runs (96 to 104 atoms): 291 to 458 s each on 16 vCPUs (AMD EPYC, Intel Xeon).", "r²SCAN response to a field in VASP, 4 runs (96 to 104 atoms): 731 to 1,490 s each on 16 vCPUs (AMD EPYC, Intel Xeon).", "r²SCAN response to a field in VASP (again, by damped steps, as the Born charges had missed their sum rule), 2 runs (96 to 104 atoms): 2,917 to 3,213 s each on 16 vCPUs (AMD EPYC).", "r²SCAN+rVV10 force constants in VASP, 4 runs (96 to 104 atoms): 354 to 679 s each on 16 vCPUs (AMD EPYC, Intel Xeon).", "r²SCAN+rVV10 elastic constants in VASP, 6 runs (96 to 104 atoms): 730 to 1,208 s each on 16 vCPUs (AMD EPYC, Intel Xeon).", "HSE06 levels in VASP, 4 runs (96 to 104 atoms): 101 to 267 s each on 16 vCPUs (AMD EPYC, Intel Xeon).", "r²SCAN optical spectrum in VASP, 4 runs (96 to 104 atoms): 346 to 881 s each on 16 vCPUs (AMD EPYC, Intel Xeon)."]}